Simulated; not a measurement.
{"material": "Sn(100) on MoO₃(100) (molybdite structure)", "family": "metal films on ceramics with which they would react", "design": {"metal": "Sn(100)", "substrate": "MoO3(100)"}, "interface": "Sn(100) on MoO₃(100) (molybdite structure)", "metal_structure": "β-tin", "model": "A clean film on a clean face, at 0 K. It is strained to a common cell with at least six of its atoms to a layer, and never to a smaller one or a multiple of that, even where the two lattices match, so it usually meets the face at many different sites. The work of adhesion is the work to part them, or twice the metal's surface energy if that is less. The contact angle follows from it by the Young–Dupré equation.", "method": "r²SCAN+rVV10 with PAW at 450 eV, in the DFT code. The learned potential PET-MAD searched for the face's reconstruction and the film's placing, and DFT relaxed the lowest that it found, with the ceramic's lower half held and the film's outer layers rigid. There is no dipole correction. Each material's crystal and surface energy, and an insulator's band edges, were calculated once beforehand, and aren't among this design's timed runs.", "check_against_measurements": {"summary": "This method failed its check. On 45 pairs that would react, changes in the work of adhesion were 1.3 J/m² from those of liquid drops, mostly read at second hand, where 0.45 was allowed and predicting none gives 0.94. Under half of the large changes had the right sign. The drops' works were divided by 0.78, for temperature. A real drop lies on the products of its reaction, while this film lies on the unreacted crystal. The angle was not scored, and the height and any barrier are unchecked.", "properties": {}}, "warnings": ["A barrier below about 1 eV may be no barrier at all, since r²SCAN's Fermi level stops near its own conduction edge, which lies up to 0.8 eV below HSE06's.", "There is no Hubbard U, and no spin unless the metal is a magnet, so electrons that pass to the oxide's cations are poorly described."], "work_of_adhesion_J_per_m2": 0.6, "work_to_part_J_per_m2": 0.6, "work_to_part_before_sides_relax_J_per_m2": 1.0, "work_to_part_by_PET_MAD_J_per_m2": 0.44, "given_back_as_sides_relax_J_per_m2": {"film": 0.1, "ceramic": 0.3}, "contact_angle_degrees": 89, "metal_surface_energy_J_per_m2": 0.59, "ceramic_surface_energy_mean_of_both_faces_J_per_m2": 0.21, "first_layer_above_highest_ceramic_atom_angstrom": 2.38, "first_layer_to_nearest_ceramic_atom": {"Sn–O": {"least_angstrom": 2.17, "mean_angstrom": 2.83, "film_atoms": 8, "film_atoms_near_the_least": 3, "near_means_within_angstrom": 0.35}, "Sn–Mo": {"least_angstrom": 3.88, "mean_angstrom": 4.4, "film_atoms": 8, "film_atoms_near_the_least": 3, "near_means_within_angstrom": 0.35}}, "in_the_top_angstrom_of_a_cell_of_the_bare_face": "1 O", "area_angstrom2": 71.8, "film_principal_strains": [0.0064, -0.0367], "angle_as_laid_between_film_shortest_in_plane_bond_and_face_shortest_repeat_degrees": 4.7, "k_mesh": [3, 3, 1], "electron_barrier_with_HSE06_edges_eV": 0.4, "ceramic_HSE06_gap_on_its_mesh_eV": 3.27, "barrier_range_over_the_middle_atoms_eV": 0.49, "barrier_definition": "The bulk's HSE06 conduction edge, lined up on the electrostatic potential at the slab's middle atoms, less the slab's r²SCAN+rVV10 Fermi level. The range is the span of those atoms' line-ups. That span is between single sites of a thin, relaxed slab, and isn't the mean's error. In 173 test designs the innermost atoms alone moved the mean by at most about 0.25 eV.", "bulk_HSE06_and_r2SCAN_edges_seconds_on_16_CPUs": 131, "crystals": ["MoO₃ is indexed in Pnma, with a = 13.792 Å, b = 3.677 Å, c = 3.905 Å, as DFT relaxed it."], "structure_relaxed_by_PET_MAD": {"cell_angstrom": [[-7.353, 3.905, 0.0], [-3.677, -7.81, 0.0], [0.0, 0.0, 35.664]], "elements": ["O", "O", "O", "O", "O", "Mo", "Mo", "Mo", "Mo", "Mo", "O", "O", "O", "O", "O", "O", "O", "O", "O", "O", "O", "O", "O", "O", "O", "O", "O", "O", "O", "O", "Mo", "Mo", "Mo", "Mo", "Mo", "O", "O", "O", "O", "O", "O", "O", "O", "O", "O", "Mo", "Mo", "Mo", "Mo", "Mo", "O", "O", "O", "O", "O", "O", "O", "O", "O", "O", "O", "O", "O", "O", "O", "O", "O", "O", "O", "O", "Mo", "Mo", "Mo", "Mo", "Mo", "O", "O", "O", "O", "O", "Sn", "Sn", "Sn", "Sn", "Sn", "Sn", "Sn", "Sn", "Sn", "Sn", "Sn", "Sn", "Sn", "Sn", "Sn", "Sn", "Sn", "Sn", "Sn", "Sn", "Sn", "Sn", "Sn", "Sn", "Sn", "Sn", "Sn", "Sn", "Sn", "Sn", "Sn", "Sn"], "positions_angstrom": [[-4.598, -1.819, 5.5], [-4.598, 2.086, 5.5], [-0.921, -1.819, 5.5], [-4.598, -5.724, 5.5], [-8.274, -1.819, 5.5], [-4.598, -1.655, 7.159], [-4.598, 2.25, 7.159], [-0.921, -1.655, 7.159], [-4.598, -5.56, 7.159], [-8.274, -1.655, 7.159], [-4.598, -3.825, 7.38], [-4.598, 0.08, 7.38], [-8.274, 0.08, 7.38], [-0.921, 0.08, 7.38], [-8.274, -3.825, 7.38], [-6.436, -1.954, 7.696], [-6.436, 1.951, 7.696], [-2.76, -1.954, 7.696], [-6.436, -5.859, 7.696], [-2.76, -5.859, 7.696], [-4.597, -1.952, 9.528], [-4.597, 1.953, 9.528], [-0.921, -1.952, 9.528], [-4.597, -5.857, 9.528], [-8.274, -1.952, 9.528], [-6.436, -0.08, 9.838], [-10.112, -3.985, 9.838], [-2.759, -0.08, 9.838], [-6.436, -3.985, 9.838], [-2.759, -3.985, 9.838], [-6.435, -2.256, 10.062], [-6.435, 1.65, 10.062], [-2.759, -2.256, 10.062], [-6.435, -6.161, 10.062], [-10.112, -2.256, 10.062], [-6.434, -2.087, 11.723], [-6.434, 1.818, 11.723], [-2.758, -2.087, 11.723], [-6.434, -5.992, 11.723], [-10.111, -2.087, 11.723], [-4.612, -0.147, 12.558], [-8.284, -4.047, 12.58], [-0.902, -0.128, 12.574], [-4.585, -4.042, 12.582], [-8.288, -0.143, 12.584], [-4.597, -0.304, 14.209], [-8.267, -4.21, 14.23], [-0.933, -0.305, 14.226], [-4.606, -4.202, 14.233], [-8.276, -0.309, 14.235], [-4.596, -2.047, 14.465], [-4.606, 1.855, 14.467], [-8.273, 1.855, 14.457], [-4.588, -5.946, 14.47], [-8.285, -2.054, 14.474], [-6.439, -3.932, 14.828], [-6.434, -0.037, 14.844], [-2.76, -3.926, 14.881], [-2.769, -0.025, 14.798], [-10.111, -3.938, 14.875], [-4.588, -0.032, 16.638], [-8.287, -3.932, 16.685], [-0.947, -0.03, 16.566], [-4.58, -3.923, 16.663], [-8.27, -0.046, 16.609], [-6.433, -1.907, 16.981], [-6.444, 1.965, 16.924], [-2.749, -1.909, 16.999], [-6.436, -5.784, 16.953], [-2.768, -5.836, 16.969], [-6.436, -3.654, 17.159], [-6.429, 0.237, 17.078], [-2.751, -3.635, 17.078], [-2.756, 0.288, 17.119], [-10.135, -3.655, 17.046], [-6.408, -3.839, 18.848], [-6.444, 0.08, 18.837], [-2.626, -3.91, 18.824], [-2.709, 0.101, 18.812], [-10.33, -3.931, 18.789], [-9.435, -0.374, 20.884], [-8.408, -3.241, 21.586], [-13.867, -5.315, 21.511], [-14.845, -2.312, 21.413], [-12.076, -1.498, 21.515], [-11.056, -4.287, 20.776], [-12.998, 1.549, 21.515], [-10.245, -7.241, 20.964], [-12.656, 0.374, 24.313], [-11.715, -2.576, 24.259], [-6.243, -0.563, 24.197], [-10.831, -5.453, 24.272], [-9.693, 0.76, 24.199], [-8.801, -2.106, 24.302], [-14.307, -4.073, 24.277], [-15.231, -1.176, 24.233], [-9.455, -0.049, 27.23], [-8.536, -2.978, 27.23], [-14.051, -4.931, 27.23], [-14.97, -2.002, 27.23], [-11.983, -1.758, 27.23], [-11.064, -4.686, 27.23], [-12.902, 1.171, 27.23], [-10.144, -7.615, 27.23], [-12.672, 0.439, 30.164], [-11.753, -2.49, 30.164], [-6.238, -0.537, 30.164], [-10.834, -5.419, 30.164], [-9.685, 0.683, 30.164], [-8.766, -2.246, 30.164], [-14.281, -4.198, 30.164], [-15.2, -1.27, 30.164]]}, "structure_relaxed_by_DFT": {"cell_angstrom": [[-7.353, 3.905, 0.0], [-3.677, -7.81, 0.0], [0.0, 0.0, 35.664]], "elements": ["O", "O", "O", "O", "O", "Mo", "Mo", "Mo", "Mo", "Mo", "O", "O", "O", "O", "O", "O", "O", "O", "O", "O", "O", "O", "O", "O", "O", "O", "O", "O", "O", "O", "Mo", "Mo", "Mo", "Mo", "Mo", "O", "O", "O", "O", "O", "O", "O", "O", "O", "O", "Mo", "Mo", "Mo", "Mo", "Mo", "O", "O", "O", "O", "O", "O", "O", "O", "O", "O", "O", "O", "O", "O", "O", "O", "O", "O", "O", "O", "Mo", "Mo", "Mo", "Mo", "Mo", "O", "O", "O", "O", "O", "Sn", "Sn", "Sn", "Sn", "Sn", "Sn", "Sn", "Sn", "Sn", "Sn", "Sn", "Sn", "Sn", "Sn", "Sn", "Sn", "Sn", "Sn", "Sn", "Sn", "Sn", "Sn", "Sn", "Sn", "Sn", "Sn", "Sn", "Sn", "Sn", "Sn", "Sn", "Sn"], "positions_angstrom": [[-4.598, -1.819, 5.5], [-4.598, 2.086, 5.5], [-0.921, -1.819, 5.5], [-4.598, -5.724, 5.5], [-8.274, -1.819, 5.5], [-4.598, -1.655, 7.159], [-4.598, 2.25, 7.159], [-0.921, -1.655, 7.159], [-4.598, -5.56, 7.159], [-8.274, -1.655, 7.159], [-4.598, -3.825, 7.38], [-4.598, 0.08, 7.38], [-8.274, 0.08, 7.38], [-0.921, 0.08, 7.38], [-8.274, -3.825, 7.38], [-6.436, -1.954, 7.696], [-6.436, 1.951, 7.696], [-2.76, -1.954, 7.696], [-6.436, -5.859, 7.696], [-2.76, -5.859, 7.696], [-4.597, -1.952, 9.528], [-4.597, 1.953, 9.528], [-0.921, -1.952, 9.528], [-4.597, -5.857, 9.528], [-8.274, -1.952, 9.528], [-6.436, -0.08, 9.838], [-10.112, -3.985, 9.838], [-2.759, -0.08, 9.838], [-6.436, -3.985, 9.838], [-2.759, -3.985, 9.838], [-6.435, -2.256, 10.062], [-6.435, 1.65, 10.062], [-2.759, -2.256, 10.062], [-6.435, -6.161, 10.062], [-10.112, -2.256, 10.062], [-6.434, -2.087, 11.723], [-6.434, 1.818, 11.723], [-2.758, -2.087, 11.723], [-6.434, -5.992, 11.723], [-10.111, -2.087, 11.723], [-4.613, -0.133, 12.54], [-8.291, -4.034, 12.566], [-0.896, -0.118, 12.562], [-4.584, -4.032, 12.563], [-8.288, -0.131, 12.573], [-4.596, -0.265, 14.2], [-8.273, -4.178, 14.225], [-0.927, -0.27, 14.222], [-4.608, -4.165, 14.223], [-8.278, -0.276, 14.233], [-4.594, -2.027, 14.431], [-4.608, 1.871, 14.434], [-8.276, 1.876, 14.432], [-4.586, -5.924, 14.441], [-8.292, -2.035, 14.445], [-6.442, -3.944, 14.798], [-6.439, -0.049, 14.822], [-2.763, -3.934, 14.863], [-2.764, -0.033, 14.776], [-10.113, -3.948, 14.859], [-4.588, 0.033, 16.586], [-8.292, -3.882, 16.639], [-0.941, 0.033, 16.555], [-4.582, -3.859, 16.627], [-8.281, 0.008, 16.575], [-6.442, -1.901, 16.97], [-6.456, 1.95, 16.954], [-2.745, -1.898, 17.01], [-6.431, -5.777, 16.97], [-2.775, -5.839, 17.022], [-6.441, -3.692, 17.158], [-6.428, 0.182, 17.08], [-2.755, -3.658, 17.082], [-2.764, 0.255, 17.124], [-10.134, -3.694, 17.076], [-6.428, -3.814, 18.85], [-6.395, 0.048, 18.831], [-2.669, -3.867, 18.829], [-2.761, 0.107, 18.819], [-10.26, -3.945, 18.806], [-9.43, -0.367, 20.878], [-8.388, -3.189, 21.451], [-13.856, -5.284, 21.423], [-14.875, -2.257, 21.411], [-12.092, -1.483, 21.384], [-11.05, -4.278, 20.87], [-12.972, 1.571, 21.475], [-10.252, -7.226, 20.941], [-12.644, 0.365, 24.219], [-11.714, -2.566, 24.118], [-6.232, -0.583, 24.164], [-10.817, -5.458, 24.091], [-9.719, 0.859, 24.136], [-8.816, -2.037, 24.16], [-14.332, -3.997, 24.179], [-15.254, -1.09, 24.173], [-9.455, -0.037, 27.126], [-8.536, -2.966, 27.126], [-14.051, -4.918, 27.126], [-14.97, -1.989, 27.126], [-11.983, -1.745, 27.126], [-11.064, -4.674, 27.126], [-12.902, 1.184, 27.126], [-10.145, -7.603, 27.126], [-12.672, 0.451, 30.06], [-11.753, -2.478, 30.06], [-6.238, -0.525, 30.06], [-10.834, -5.406, 30.06], [-9.685, 0.695, 30.06], [-8.766, -2.234, 30.06], [-14.281, -4.186, 30.06], [-15.2, -1.257, 30.06]]}, "notes_on_the_results": {"warnings": ["The ceramic's top, from which the height is taken, is at its highest O, and 0.23 Å above the bare face's. Of the atoms in its outer 1 Å, 5 of 5 O have risen by 0.19 to 0.23 Å.", "The ceramic itself would cleave for less than the work of adhesion, at 0.42 J/m².", "By PET-MAD's energies of known phases, these two would react, by 0.07 eV an atom. This is their contact before any new phase has grown."]}, "run_times": ["search of a film's placings with PET-MAD (112 atoms): 76 s on 16 vCPUs (AMD EPYC).", "r²SCAN+rVV10 relaxation of a slab, 5 runs (32 to 112 atoms): 56 to 403 s each on 16 vCPUs (Intel Xeon).", "r²SCAN+rVV10 levels of a slab (112 atoms): 100 s on 16 vCPUs (Intel Xeon)."]}